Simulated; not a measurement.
{"reaction": "[Ga(OSiMe3)3]2 → 2 Ga(OSiMe3)3", "what": "Splitting the dimer of tris(trimethylsiloxo)gallium, in the gas", "ligands": {"OSiMe3": "trimethylsiloxo"}, "about": "Each species is calculated as one uncharged molecule in vacuum, in its lowest form found, whatever its form in a real solid, liquid or vapour. Molecules are chosen to fill series, and some have never been made.", "series": ["Splitting the dimer of M(OSiMe3)3, in the gas", "Splitting the dimer of GaZ3, in the gas"], "method": {"program": "The DFT code, in Gaussian basis sets, with all electrons and scalar relativity (X2C).", "structures": "Shapes, conformers and spins were searched with the learned potential OrbMol-v2. The lowest few of each spin were then relaxed in PBE0-D3(BJ), which also gave the harmonic vibrations. That used x2c-TZVPPall on C and H, and the energies' basis on other atoms.", "energies": "Single points on those structures, each with a search for lower electronic states, in x2c-TZVPPall (quadruple zeta from K on) with added diffuse functions, and with no counterpoise correction. Open shells are unrestricted, and so is a singlet where that lowers it. Each species has the spin that is lowest in ωB97M-V, which is the main method. ωB97M(2) is a double hybrid.", "thermal_terms": "An ideal gas at 1 bar, of rigid rotors with PBE0-D3(BJ)'s unscaled harmonic vibrations. The entropy of modes under about 100 cm⁻¹ is damped by Grimme's formula. Only one conformer counts, so entropies and free energies of floppy molecules are rough. All the methods share these terms, and the spin–orbit shift.", "charges_and_bond_orders": "Intrinsic charges and spin populations come from the DFT code's own form of intrinsic atomic orbitals, and bond orders are Wiberg–Mayer indices in similar orbitals.", "spin_orbit_coupling": "Only degenerate radicals' first-order lowering is counted, from their PBE0 orbitals, or for a free atom from the DFT code's built-in PBE atom."}, "check_against_measurements": "This reaction counts as unchecked, as the check had too few cases like it. On 20 measured enthalpies of splitting dimers (halides of Li, Na, K, Al, Ga, In, Sn and Fe, and Al2Me6), ωB97M-V is off by a mean of 5 kJ/mol (3.1%), and passes the marks that were set beforehand.", "check_of_the_search": "Of 139 random reactions that were searched again, with 2.5 times the effort and other random starts, 0 of 263 species and 2 of 32 saddles came out over 4 kJ/mol lower. The largest fall in a barrier was 41 kJ/mol (13%). The reaction enthalpies moved by a mean of 0.1 kJ/mol (0.04%). That leaves out 1 whose repeat hadn't ended.", "products_less_reactants": {"enthalpy_at_298_K_kJ_per_mol": {"ωB97M-V": 245.9, "PBE0-D3(BJ)": 246.0, "r²SCAN-D4": 238.5, "ωB97M(2)": 234.2}, "agreement": "The 4 values agree on its sign. They span 12 kJ/mol, or 5% of ωB97M-V's.", "its_parts_kJ_per_mol": {"ωB97M-V electronic energy": 251.7, "spin–orbit shift": 0.0, "PBE0-D3(BJ) zero-point energy": -6.3, "heating to 298 K": 0.5}, "PBE0-D3(BJ)_entropy_at_298_K_J_per_mol_K": 242, "ωB97M-V_Gibbs_energy_at_1_bar_kJ_per_mol": {"298 K": 174, "500 K": 123, "700 K": 74}, "D3(BJ)_dispersion's_part_of_PBE0's_value_kJ_per_mol": 86.2}, "ceilings_on_the_rate": {"method": "A rough ceiling, as no path was searched: the equilibrium constant, times the rate at which the two products would rejoin if every collision of hard spheres 5 Å across did so, and at most kT/h. A barrier to rejoining, a change of spin or the need to line up makes the real rate lower, perhaps by powers of ten. It's the forward rate alone, in the high-pressure limit, so a small molecule at a reactor's pressure can be far slower, and a surface far faster. The rates aren't checked against measurements, and an error of 10 kJ/mol changes one 8-fold at 300 °C. The methods share their entropies, whose error can be tenfold too, and isn't in the spread.", "200 °C": {"log10_of_the_rate_per_s": {"ωB97M-V": -5.2, "PBE0-D3(BJ)": -5.2, "r²SCAN-D4": -4.4, "ωB97M(2)": -3.9}, "spread_across_methods_in_powers_of_ten": 1.3, "in_ωB97M-V": {"set_by": "the products' parting", "ΔH_kJ_per_mol": 243, "log10_of_the_prefactor_of_exp(−ΔH/RT)_per_s": 21.7}}, "300 °C": {"log10_of_the_rate_per_s": {"ωB97M-V": -0.4, "PBE0-D3(BJ)": -0.5, "r²SCAN-D4": 0.2, "ωB97M(2)": 0.6}, "spread_across_methods_in_powers_of_ten": 1.1, "in_ωB97M-V": {"set_by": "the products' parting", "ΔH_kJ_per_mol": 242, "log10_of_the_prefactor_of_exp(−ΔH/RT)_per_s": 21.6}}, "400 °C": {"log10_of_the_rate_per_s": {"ωB97M-V": 2.9, "PBE0-D3(BJ)": 2.9, "r²SCAN-D4": 3.4, "ωB97M(2)": 3.8}, "spread_across_methods_in_powers_of_ten": 0.9, "in_ωB97M-V": {"set_by": "the products' parting", "ΔH_kJ_per_mol": 240, "log10_of_the_prefactor_of_exp(−ΔH/RT)_per_s": 21.5}}}, "species": [{"species": "[Ga(OSiMe3)3]2", "name": "tris(trimethylsiloxo)gallium dimer", "formula": "C18H54Ga2O6Si6", "spin": "singlet", "starts_relaxed": {"by the learned potential": 80, "by DFT, until clearly higher": 3}, "in_PBE0-D3(BJ)": {"bonds_to_the_centre": [{"ligand": "OSiMe3", "count": 2, "binds": "bridging", "distances_Å": {"Ga–O": [1.907, 1.912]}, "sum_of_those_bonds'_orders": 0.99, "ligand's_intrinsic_charge_e": -0.3}, {"ligand": "OSiMe3", "count": 4, "distances_Å": {"Ga–O": 1.768}, "bond_order": 0.8, "relaxed_force_constant_N_per_m": 376, "ligand's_intrinsic_charge_e": -0.44}], "angles_degrees": {"O–Ga–O": [83, 110, 113, 116, 117]}, "distance_between_the_centres_Å": 2.862, "bond_order_between_the_centres": 0.04, "centre's_charge_e": {"intrinsic": 1.19, "Bader": 1.99}, "dipole_moment_D": 0.01, "highest_filled_level_eV": -7.69, "orbital_gap_eV": 7.15, "zero_point_energy_kJ_per_mol": 1823.5, "entropy_at_298_K_J_per_mol_K": 1282, "strongest_harmonic_infrared_bands_[cm⁻¹,km/mol]": [[853, 492], [871, 1448], [975, 1174], [1020, 780], [1272, 400]], "atoms_Å": "Ga 0.000 0.000 0.000; C 0.429 -3.000 3.623; Si 1.240 -1.935 2.331; C 2.305 -0.610 3.085; C 2.208 -2.929 1.090; O -0.015 -1.194 1.493; H -0.231 -3.739 3.165; H -0.166 -2.394 4.311; H 1.178 -3.535 4.212; H 3.170 -1.045 3.592; H 2.667 0.075 2.316; H 1.746 -0.022 3.815; H 1.591 -3.706 0.636; H 3.065 -3.411 1.566; H 2.590 -2.290 0.290; C 3.095 3.313 0.526; Si 2.308 1.985 -0.524; C 3.535 0.613 -0.872; C 1.708 2.693 -2.147; O 1.040 1.389 0.335; H 3.948 3.770 0.018; H 3.448 2.900 1.474; H 2.375 4.101 0.754; H 3.918 0.174 0.053; H 3.061 -0.179 -1.457; H 4.392 0.981 -1.443; H 2.535 3.099 -2.735; H 1.223 1.915 -2.741; H 0.985 3.496 -1.985; C 1.332 -2.971 -2.942; Si -0.241 -2.125 -2.389; C -1.239 -1.635 -3.894; C -1.231 -3.282 -1.304; O 0.167 -0.758 -1.586; H 1.115 -3.864 -3.534; H 1.936 -3.277 -2.085; H 1.936 -2.300 -3.556; H -2.162 -1.123 -3.617; H -0.662 -0.959 -4.530; H -1.509 -2.509 -4.493; H -1.544 -4.163 -1.871; H -2.127 -2.814 -0.894; H -0.638 -3.631 -0.455; Ga -1.829 -0.909 2.004; C -2.262 2.098 -1.612; Si -3.070 1.026 -0.325; C -4.132 -0.299 -1.085; C -4.041 2.013 0.919; O -1.814 0.286 0.512; H -1.603 2.837 -1.150; H -1.665 1.497 -2.302; H -3.011 2.634 -2.199; H -4.996 0.137 -1.592; H -4.494 -0.987 -0.319; H -3.570 -0.884 -1.815; H -3.427 2.792 1.375; H -4.900 2.493 0.446; H -4.419 1.370 1.718; C -4.940 -4.200 1.440; Si -4.142 -2.897 2.512; C -5.358 -1.521 2.884; C -3.548 -3.637 4.123; O -2.869 -2.297 1.665; H -5.796 -4.660 1.939; H -5.290 -3.767 0.500; H -4.225 -4.989 1.197; H -5.739 -1.065 1.967; H -4.877 -0.741 3.480; H -6.217 -1.891 3.450; H -4.377 -4.049 4.703; H -3.057 -2.874 4.732; H -2.831 -4.443 3.946; C -3.159 2.061 4.953; Si -1.588 1.214 4.395; C -0.586 0.723 5.896; C -0.601 2.372 3.307; O -1.999 -0.151 3.590; H -2.940 2.954 5.544; H -3.766 2.365 4.098; H -3.761 1.390 5.570; H 0.337 0.211 5.615; H -1.160 0.045 6.533; H -0.313 1.596 6.495; H -0.285 3.251 3.874; H 0.294 1.902 2.893; H -1.196 2.721 2.461"}}, {"species": "Ga(OSiMe3)3", "name": "tris(trimethylsiloxo)gallium", "formula": "C9H27GaO3Si3", "spin": "singlet", "starts_relaxed": {"by the learned potential": 48, "by DFT, until clearly higher": 2}, "in_PBE0-D3(BJ)": {"bonds_to_the_centre": [{"ligand": "OSiMe3", "count": 3, "distances_Å": {"Ga–O": 1.755}, "bond_order": 0.85, "relaxed_force_constant_N_per_m": 398, "ligand's_intrinsic_charge_e": -0.41}], "angles_degrees": {"O–Ga–O": [120]}, "centre's_charge_e": {"intrinsic": 1.24, "Bader": 1.92}, "dipole_moment_D": 0.02, "highest_filled_level_eV": -7.93, "orbital_gap_eV": 7.05, "zero_point_energy_kJ_per_mol": 908.6, "entropy_at_298_K_J_per_mol_K": 762, "strongest_harmonic_infrared_bands_[cm⁻¹,km/mol]": [[764, 153], [861, 752], [950, 1717], [1273, 382], [3128, 146]], "atoms_Å": "Ga 0.000 0.000 0.000; C -1.234 0.187 -4.387; Si -1.280 -0.673 -2.733; C -3.027 -0.770 -2.078; C -0.557 -2.392 -2.854; O -0.360 0.236 -1.701; H -1.824 -0.357 -5.129; H -0.210 0.261 -4.759; H -1.638 1.198 -4.311; H -3.669 -1.355 -2.742; H -3.466 0.225 -1.979; H -3.039 -1.249 -1.096; H 0.473 -2.362 -3.218; H -1.135 -3.019 -3.538; H -0.559 -2.877 -1.875; C -1.424 -3.443 2.631; Si -0.477 -1.849 2.431; C -1.181 -0.512 3.529; C 1.334 -2.094 2.820; O -0.640 -1.397 0.847; H -2.478 -3.302 2.384; H -1.025 -4.218 1.973; H -1.364 -3.809 3.659; H -1.101 -0.782 4.585; H -0.640 0.427 3.384; H -2.236 -0.335 3.308; H 1.479 -2.403 3.858; H 1.775 -2.859 2.177; H 1.885 -1.162 2.669; C 2.876 2.162 -1.082; Si 1.704 2.559 0.317; C 0.374 3.724 -0.287; C 2.620 3.288 1.768; O 1.000 1.161 0.856; H 3.654 1.467 -0.759; H 3.366 3.063 -1.458; H 2.334 1.705 -1.915; H -0.339 3.955 0.509; H -0.177 3.276 -1.119; H 0.800 4.667 -0.638; H 3.382 2.597 2.134; H 3.115 4.221 1.491; H 1.936 3.501 2.593"}}], "notes_on_the_results": {"remarks": ["The dimer is bridged by 2 OSiMe3."]}, "run_times": ["search over shapes, conformers and spins, with the learned potential OrbMol-v2, 2 runs (43 to 86 atoms): 591 to 2,424 s each on 4 vCPUs (AMD EPYC).", "PBE0-D3(BJ) relaxations and vibrations, in the DFT code (86 atoms): 182 s on one H200.", "single points in four functionals, with PBE0's charges and bond orders, in the DFT code (86 atoms): 75 s on one H200.", "PBE0-D3(BJ) relaxations and vibrations, in the DFT code (43 atoms): 760 s on 16 vCPUs (AMD EPYC).", "single points in four functionals, with PBE0's charges and bond orders, in the DFT code (43 atoms): 323 s on 16 vCPUs (AMD EPYC)."]}